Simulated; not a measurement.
{"formula": "K3Ni2SbO6", "space_group": "C2/m", "property": "magnetic ground state among collinear orders", "method": {"name": "r²SCAN+U (U = 2.4 eV on Ni)", "program": "dft", "known_error": "On oxides and halides with a U in our tests, it told rightly whether a magnet has a net moment or is an antiferromagnet in 158 of 184, missed measured ordered moments by 0.3 μB on average, and gave an order to 10 of 11 that really have none. Its competing phases and elements may have used any of our builds. Put on one zero, their energies agreed within 0.13 meV per atom in nine of ten, but about one magnetic run in fifty ended in another state."}, "notes": ["The moments are spins alone, and a site's is that within a sphere whose radius is about 0.4 of its atom's shortest bond.", "A label such as O1 counts that element's sites, in the structure's order.", "The values with spin–orbit coupling rest on a further run, with no atom moved and the spins started along c. All the others leave it out.", "In our tests on oxides of divalent Mn or Ni, the gap in r²SCAN with a U was mostly too narrow, by up to 1.8 eV."], "caution": "Some of these results are doubtful; see the notes after them.", "values": {"magnetic_order": "antiferromagnetic", "kind_of_order_is_decided_in_this_method": true, "net_moment_μB_per_formula_unit": 0.0, "site_moments_μB": {"Ni": [1.71, -1.71], "O1": [0.08, -0.08], "O2": [0.08, -0.08, 0.0]}, "with_spin_orbit": {"sizes_of_spin_moments_μB": {"Ni": 1.7}}, "without_it_on_the_same_k_points": {"sizes_of_spin_moments_μB": {"Ni": 1.71}}, "list_of_orders": [{"order": "the ground state's order (spins opposed in 1/3 of the Ni–Ni pairs at 3.14 Å and 6/7 at 6.27 Å)", "energy_meV_per_magnetic_atom": -1.1}, {"order": "spins opposed in 1/3 of the Ni–Ni pairs at 3.14 Å and 4/7 at 6.27 Å", "energy_meV_per_magnetic_atom": -1.0}, {"order": "spins opposed in 1/3 of the Ni–Ni pairs at 3.14 Å and all at 6.27 Å", "energy_meV_per_magnetic_atom": -1.0}, {"order": "spins opposed in 1/3 of the Ni–Ni pairs at 3.14 Å and 3/7 at 6.27 Å", "energy_meV_per_magnetic_atom": -1.0}, {"order": "parallel spins", "energy_meV_per_magnetic_atom": 0}, {"order": "spins opposed in all of the Ni–Ni pairs at 3.14 Å and 5/7 at 6.27 Å", "energy_meV_per_magnetic_atom": 3.5}]}, "structure": {"cell": {"a": 5.433, "b": 9.419, "c": 6.26, "beta": 106.62}, "sites": [["K", "2a", 0, 0, 0], ["K", "4g", 0, 0.3242, 0], ["Ni", "4h", 0, 0.1664, 0.5], ["Sb", "2d", 0, 0.5, 0.5], ["O", "4i", 0.2442, 0, 0.68], ["O", "8j", 0.2174, 0.3419, 0.6763]], "relaxed_in": "r²SCAN+U (U = 2.4 eV on Ni)", "starting_structure": "a calculated one from the Alexandria database"}, "ground_state": {"method": "r²SCAN+U", "program": "dft", "energy_above_hull_meV_per_atom": 8}, "notes_on_the_results": {"notes": ["By their coarse meshes of k-points, the list's energies can be several meV off.", "Spins are opposed in 1/3 of the Ni–Ni pairs at 3.14 Å. The spins form (1 1 −1) layers 1.4 to 2.8 Å apart, two up and two down.", "This is the lowest state found from 13 collinear starts. The list's distances and energies, per Ni, are from rougher runs with fewer k-points, on the structure relaxed from parallel spins. With the full k-points, and relaxed only where that promised a gain, this state lies 1.1 meV per Ni below parallel spins. Relaxing this order promised next to no gain, so its structure is the one to which the parallel start relaxed. The list leaves out further states, from −0.1 up."]}}